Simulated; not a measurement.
{"formula": "CrPt", "space_group": "P4/mmm", "property": "electric field gradients and quadrupole couplings", "method": {"name": "r²SCAN", "program": "dft", "known_error": "These runs use the DFT code's usual PAW data, as the ground state did."}, "notes": ["The gradients are for atoms at rest. Vzz is the tensor's principal value of largest size. A coupling is the size of eQVzz/h, for the isotope's tabulated quadrupole moment Q (Stone, IAEA, INDC(NDS)-0833, 2021).", "Spin–orbit coupling is left out, which can move the gradients at and beside Pt. In our tests it moved some heavy elements' by next to nothing, and Bi's in Bi₂Se₃ by over half.", "We haven't compared a gradient at Pt with measurement, so the known error doesn't cover it.", "The gradients are those of the magnetic state, whose order, uneven filling of the orbitals or slight distortion can give a site a gradient or an asymmetry that the structure's symmetry forbids. Where it makes a site's atoms differ, the largest is given. An NQR line leaves out the hyperfine field of that order, which would split it.", "The remaining notes are on the crystal's structure and ground state.", "r²SCAN can give a metal moments that are too large, or that the real one lacks, and can choose the wrong order.", "r²SCAN's large moments on Cr made several metals' volumes over 5% too large in our tests."], "caution": "Some of these results are doubtful; see the notes after them.", "structure": {"cell": {"a": 2.739, "c": 3.808}, "sites": [["Cr", "1a", 0, 0, 0], ["Pt", "1d", 0.5, 0.5, 0.5]], "relaxed_in": "r²SCAN", "starting_structure": "a calculated one from the Materials Project"}, "values": {"sites": {"Cr": {"Vzz_1e21_V_per_m2": 0.15, "asymmetry": 0.0, "isotope": "53Cr", "quadrupole_coupling_size_MHz": 0.531, "highest_NQR_line_MHz": 0.266}, "Pt": {"Vzz_1e21_V_per_m2": 1.85, "asymmetry": 0.0, "Vzz_axis": "along c"}}}, "ground_state": {"method": "r²SCAN", "program": "dft", "energy_above_hull_meV_per_atom": 0, "magnetic_order": "antiferromagnetic"}, "notes_on_the_results": {"notes": ["By Löwdin's projections in the DFT code, Pt's d orbitals hold 8.92 electrons, and dxy + dx²−y² − (dxz + dyz)/2 − dz² is −0.06, with z along the axis of Vzz. These counts move charge from anions to cations, so they compare only between sites with like neighbours, and to about 0.03 electron. A positive imbalance makes Vzz more positive, but uneven p orbitals, which aren't counted, often outweigh it.", "The gradient at Pt is what is left of large parts that cancel.", "At Cr, a coarser mesh of k-points may change the gradient by up to a quarter, or by 0.04 × 10²¹ V/m² where it is small.", "The remaining notes are on the crystal's structure and ground state.", "Learned potentials relaxed some other structures of this formula and put them higher, and DFT didn't calculate them, so one may still be lower."]}, "run_times": {"this_property": ["r²SCAN single point with electric field gradients (4 atoms, 17,640 k-points, spin-polarised): 38 s on 16 vCPUs (Intel Xeon).", "r²SCAN single point with electric field gradients on a coarser k-mesh as a check (4 atoms, 6,750 k-points, spin-polarised): 90 s on 4 vCPUs (Intel Xeon).", "r²SCAN single point (4 atoms, 3,456 k-points, spin-polarised): 33 s on 4 vCPUs (AMD EPYC).", "Together these used 18 vCPU-minutes."]}}